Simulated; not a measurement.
{"material": "amorphous Mg₀.₉Ge₀.₁O₁.₁ on InGaAs₂", "family": "amorphous insulators on silicon, germanium and other cubic channels", "design": {"channel": "InGaAs2", "host": "Mg", "guest": "Ge", "share": 0.1, "nitrogen": 0}, "what": "band alignment of amorphous Mg₀.₉Ge₀.₁O₁.₁ and InGaAs₂(001), as the mean of 10 stacks", "method": "A stack is periodic, with two abrupt interfaces on InGaAs₂(001), and has no native oxide, interlayer, hydrogen or fixed charge. Both of the channel's faces end in Ga and In. The insulator has just enough extra anions to take the electrons of the faces' cut bonds. The channel is an unstrained, ordered cell of eight atoms, and not a random alloy. The insulator was melted and quenched between the faces by the learned potential PET-MAD, with every mass set to 25 u, under restraints that keep the channel whole, its back bonds free of anions, the anions apart and the film unpolarised. Then r²SCAN relaxed it for up to about eight steps at one k-point, with the channel's inner planes held, and lined up the two sides by the potentials at their atoms. The insulator's edges are medians over 6 cells of the glass alone, which PET-MAD quenched and r²SCAN relaxed. They are from PBE0 with 1/ε∞ of exact exchange, in one snapshot of PET-MAD's zero-point and 300 K vibrations. The channel's edges are HSE06's at r²SCAN's lattice, with the valence edge raised as spin–orbit coupling raises r²SCAN's. The code is our DFT code, but for the channel's lattice and spin–orbit shift and the glass's ε∞, which are VASP's. The optical permittivity is from r²SCAN in VASP.", "check_against_measurements": {"summary": "This method failed its check, against internal photoemission from one group on 12 channels and photoemission from seven groups on silicon. Between channels, a change in the insulator's conduction edge over the channel's valence edge was 0.68 eV off (root mean square), where 0.5 was allowed and predicting no change gives 0.70. A change of insulator was 0.69 eV off for electrons, against 0.64, and 0.87 for holes, against 0.92. Without silica, both were about twice as far off as predicting no change. Against internal photoemission, the conduction edges of insulators other than silica lay 0.5 eV too low on silicon, on average, and 0.5 eV too high on germanium. Barriers for holes were 0.7 eV too high on average, and Al₂O₃'s and HfO₂'s on silicon 0.9 to 2.3 eV too high. Nine of the alloy channels weren't compared, SiGe among them. The channel's gap, which the barrier for electrons subtracts, is unchecked, as are the density, the permittivity and the bonds.", "properties": {}}, "caveats": ["The potential feels no long-range field, and it sets where the ions near the interface end up, and so the interface's dipole. Melting eight pairs again in r²SCAN moved their mean barriers by up to 0.7 eV, and the standard errors leave that out.", "A stack has a gap if r²SCAN gives it over 0.3 eV at its one k-point. The others are averaged in, and the mean is unsound if they are the majority.", "By our own rule, a cell is partly crystallised if its cations' strongest Bragg peak is over half a perfect crystal's. Glassy ones have 0.15 to 0.4 of it, and some lie between.", "The hybrid's gaps of these glasses can miss those of real films by about 2 eV either way. Silica's is 9.9 eV against a measured 8.9 (Afanas'ev and Stesmans, 2000)."], "percent_of_stacks_with_a_gap": 90.0, "channel_gap_ev": 0.52, "values": {"electron_barrier_ev": 2.107, "hole_barrier_ev": 3.115, "insulator_gap_ev": 5.742, "density_g_cm3": 3.15, "optical_permittivity": 2.889}, "standard_errors_of_sampling": {"electron_barrier_ev": 0.133, "hole_barrier_ev": 0.116, "insulator_gap_ev": 0.122, "density_g_cm3": 0.045, "optical_permittivity": 0.017}, "standard_deviation_between_stacks_ev": 0.328, "with_the_glass_edges_from": {"r2scan": {"electron_barrier_ev": 1.415, "hole_barrier_ev": 1.329}, "hse06": {"electron_barrier_ev": 1.603, "hole_barrier_ev": 2.142}, "dielectric_dependent_pbe0_at_rest": {"electron_barrier_ev": 2.214, "hole_barrier_ev": 3.177}}, "partly_crystallised_but_counted_with_the_rest": {"stacks": "0 of 10", "cells_of_the_glass": "0 of 6"}, "definitions": "The barrier for holes is the channel's valence edge less the insulator's, and that for electrons is the insulator's conduction edge less the channel's. By our own rule, the glass's valence edge passes over one filled level for every 20 anions, which in oxides usually puts it 0.2 to 0.7 eV under the highest, and with nitrogen can put it further. Its conduction edge passes over up to as many empty levels that are spread over fewer than ten atoms.", "run_times": ["r²SCAN and HSE06 on the channel's crystal in our DFT code (8 atoms): 279 s on 16 vCPUs (AMD EPYC).", "melt, quench and vibrations of the glass with PET-MAD, 6 runs (128 atoms): 1,660 to 3,538 s each on 4 vCPUs (AMD EPYC, Intel Xeon).", "r²SCAN relaxation of the glass in our DFT code, 6 runs (128 atoms): 88 to 801 s each on 16 vCPUs (AMD EPYC, Intel Xeon).", "levels of the glass in our DFT code, once with HSE06 and twice with dielectric-dependent PBE0, 6 runs (128 atoms): 299 to 597 s each on 16 vCPUs (AMD EPYC, Intel Xeon).", "melt and quench of the insulator on the channel with PET-MAD, 10 runs (276 atoms): 666 to 2,208 s each on 16 vCPUs (AMD EPYC, Intel Xeon).", "r²SCAN relaxation of the stack in our DFT code, 10 runs (276 atoms): 274 to 683 s each on 16 vCPUs (AMD EPYC, Intel Xeon)."]}